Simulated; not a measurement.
{"formula": "VSbO4", "space_group": "Pnna", "property": "spin–orbit splittings at the band edges", "method": {"name": "r²SCAN with spin–orbit coupling", "program": "dft", "known_error": "In our tests on 11 semiconductors with no atom heavier than tellurium, r²SCAN's split-off energies were typically 5% under the measured ones (in Carrier and Wei, arXiv:cond-mat/0403409), while its gaps are usually too narrow, and its spin splittings have had only one test against measurement (Sakano et al., arXiv:1205.3005)."}, "notes": ["The bands, and so the gap, were made self-consistent with spin–orbit coupling, with no atom moved.", "The crystal has an inversion, which with time reversal keeps every level twofold, so no band's spins are split.", "Coordinates of k are in the reciprocal axes of the conventional cell.", "The remaining notes are on the crystal's structure and ground state.", "The gap in r²SCAN is typically 20 to 30% too narrow, by our tests."], "caution": "The crystal's structure or ground state is in some doubt; see the notes after the results.", "values": {"r²SCAN_gap_without_the_coupling_eV": 1.62, "r²SCAN_gap_with_the_coupling_eV": 1.62, "valence_top_at": "near k = (0, 0, 0.12)", "conduction_bottom_at": "near k = (0.5, 0.17, 0.5)", "valence_spin_splitting_meV": 0, "valence_spin_splitting_coefficient_α_eV_Å": 0, "conduction_spin_splitting_meV": 0, "conduction_spin_splitting_coefficient_α_eV_Å": 0}, "structure": {"cell": {"a": 5.531, "b": 11.317, "c": 4.79}, "sites": [["V", "4d", 0.1555, 0.25, 0.25], ["Sb", "4c", 0.25, 0, 0.7019], ["O", "8e", 0.0789, 0.0986, 0.4105], ["O", "8e", 0.1602, 0.7021, 0.4982]], "relaxed_in": "r²SCAN", "starting_structure": "a guess, made by putting other elements into another crystal's structure, and relaxing or resizing it with learned potentials"}, "ground_state": {"method": "r²SCAN", "program": "dft", "energy_above_hull_meV_per_atom": 22, "magnetic_order": "none"}, "notes_on_the_results": {"notes": ["Without the coupling, neither edge is a threefold level that lies clear of the other bands, so no split-off energy is given.", "The remaining notes are on the crystal's structure and ground state.", "The crystal lies 22 meV per atom above another structure of this formula, one from the Materials Project in space group I4_1md."]}, "run_times": {"this_property": ["r²SCAN+SOC single point with band energies (24 atoms, 32 k-points, with a search for the band edges over many further k-points): 22 s on 16 vCPUs (AMD EPYC)."]}}